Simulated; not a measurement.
{"formula": "Ti5AuIn2", "space_group": "I4/mmm", "property": "a calculation that gave no result", "of": {"calculation": "magnetocrystalline anisotropy", "settings": {"functional": "r2SCAN", "self-consistent": false}}, "method": {"name": "magnetocrystalline anisotropy, for the crystal as relaxed in r²SCAN", "program": "dft"}, "notes": ["The remaining notes are on the crystal's structure and ground state.", "r²SCAN can give a metal moments that are too large, or that the real one lacks, and can choose the wrong order."], "structure": {"cell": {"a": 4.11, "c": 17.17}, "sites": [["Ti", "2a", 0, 0, 0], ["Ti", "8g", 0, 0.5, 0.1191], ["Au", "2b", 0, 0, 0.5], ["In", "4e", 0, 0, 0.2506]], "relaxed_in": "r²SCAN", "starting_structure": "a calculated one from the Alexandria database"}, "ground_state": {"method": "r²SCAN", "program": "dft", "energy_above_hull_meV_per_atom": 72, "magnetic_order": "antiferromagnetic"}, "notes_on_the_results": {"notes": ["The anisotropy is not settled, since the spins' response to spin–orbit coupling could not be solved."]}, "run_times": {"this_calculation": ["r²SCAN single point with force-theorem magnetic anisotropy, stopped by an error (16 atoms, 243 k-points, spin-polarised): 32 s on 16 vCPUs (AMD EPYC)."]}}